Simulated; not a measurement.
{"formula": "Ca3Au3Sn2", "space_group": "Cmcm", "property": "Mössbauer parameters", "of": {"nucleus": "119Sn"}, "method": {"name": "r²SCAN", "program": "dft", "known_error": "In our tests its isomer shifts missed 27 measured ones by 0.12 mm/s on average, and its splittings were typically a quarter off, and too large for tin(II)."}, "notes": ["The parameters are for atoms at rest. Velocities are for the γ ray of 23.87 keV. The splitting has the sign of eQVzz, for the excited level's tabulated quadrupole moment Q of −132 mb (Stone, IAEA, INDC(NDS)-0833, 2021).", "The isomer shift is against CaSnO₃ or SnO₂, from the density at the nucleus by a straight line that is fitted to the measured shifts of 27 sites. How well it ranks similar crystals hasn't been tested.", "Spin–orbit coupling is left out, which can move the gradients at and beside Au and Sn. In our tests it moved some heavy elements' by next to nothing, and Bi's in Bi₂Se₃ by over half."], "values": {"sites": {"Sn": {"isomer_shift_mm_per_s": 1.92, "quadrupole_splitting_mm_per_s": -0.82, "Vzz_1e21_V_per_m2": 9.83, "asymmetry": 0.18, "Vzz_axis": "at 82° to its shortest bond (to Au)"}}}, "structure": {"cell": {"a": 4.588, "b": 11.355, "c": 15.249}, "sites": [["Ca", "4c", 0, 0.1256, 0.25], ["Ca", "8f", 0, 0.4217, 0.1061], ["Au", "4c", 0, 0.8482, 0.25], ["Au", "8f", 0, 0.1101, 0.0415], ["Sn", "8f", 0, 0.2862, 0.5991]], "relaxed_in": "r²SCAN", "starting_structure": "a calculated one from the Alexandria database"}, "ground_state": {"method": "r²SCAN", "program": "dft", "energy_above_hull_meV_per_atom": 91, "magnetic_order": "none"}, "notes_on_the_results": {"notes": ["By Löwdin's projections, Sn's valence shell holds 1.53 s and 3.25 p electrons, of which the p orbital along the axis of Vzz holds 1.03 electrons, and the two across it 1.11 each on average. These counts move charge from anions to cations, so they compare only between sites with like neighbours, and to about 0.03 electron. In our tests an imbalance of under 0.2 electron followed the gradient poorly. In a few test crystals an s electron was worth about +3.6 mm/s of shift, and a p electron −0.4."]}, "run_times": {"this_property": ["r²SCAN single point with electric field gradients, 2 runs (16 atoms): 28 s (288 k-points) and 68 s (480 k-points) on 16 vCPUs (Intel Xeon).", "r²SCAN single point (16 atoms, 288 k-points): 64 s on 16 vCPUs (Intel Xeon).", "Together these used 43 vCPU-minutes."]}}